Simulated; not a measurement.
{"formula": "C8H10K2N2Zn", "space_group": "C2/c", "property": "refractive index and optical absorption", "method": {"name": "r²SCAN+rVV10 by independent particles, moved to HSE06's gap, without excitons, local fields, phonons or spin–orbit coupling", "program": "dft", "known_error": "In our tests on 54 crystals with direct gaps over 1.2 eV, it missed the refractive index measured below the gap by 3% on average, while Abbe numbers were about a quarter too high, and absorption near the edge was often only half the measured."}, "notes": ["The onsets share the error of HSE06's gap. In our tests on 19 crystals other than halides to which it gave over 6 eV, HSE06 missed the measured gap, mostly an edge of absorption, by 0.65 eV on average, and was usually too narrow.", "The remaining notes are on the crystal's structure and ground state.", "The gap in r²SCAN+rVV10 is typically 20 to 30% too narrow, by our tests."], "caution": "The crystal's structure or ground state is in some doubt; see the notes after the results.", "structure": {"cell": {"a": 14.693, "b": 12.473, "c": 7.048, "beta": 111.52}, "sites": [["K", "4c", 0.25, 0.25, 0], ["K", "4e", 0, 0.1121, 0.25], ["Zn", "4e", 0, 0.8196, 0.25], ["C", "8f", 0.0752, 0.2656, 0.6118], ["C", "8f", 0.0994, 0.0889, 0.96], ["C", "8f", 0.1259, 0.3039, 0.5241], ["C", "8f", 0.1607, 0.0329, 0.0853], ["N", "8f", 0.119, 0.4199, 0.0441], ["H", "8f", 0.059, 0.3873, 0.0616], ["H", "8f", 0.1028, 0.4174, 0.8907], ["H", "8f", 0.1189, 0.499, 0.0789], ["H", "8f", 0.1692, 0.3364, 0.4446], ["H", "8f", 0.2126, 0.0172, 0.6964]], "relaxed_in": "r²SCAN+rVV10", "starting_structure": "a measured one from the Crystallography Open Database"}, "values": {"refractive_index_at_long_wavelengths": 1.62, "electronic_permittivity": 2.61, "refractive_index_at_589_nm": 1.64, "refractive_index_at_589_nm_by_polarisation": {"along b": 1.62, "nearly perpendicular to the ab plane": 1.64, "at 8° from a": 1.67}, "birefringence_at_long_wavelengths": 0.045, "birefringence_at_589_nm": 0.049, "abbe_number": 35, "onset_of_direct_absorption_at_1_per_μm_eV": 6.31, "onset_above_band_gap_eV": 0.22, "onset_of_direct_absorption_at_10_per_μm_eV": 6.44, "direct_absorption_at_589_nm_per_μm": 0, "efficiency_of_an_ideal_solar_cell_0.5_μm_thick_by_direct_absorption_percent": 0.0}, "ground_state": {"method": "r²SCAN+rVV10", "program": "dft", "energy_above_hull_meV_per_atom": 384, "magnetic_order": "none"}, "notes_on_the_results": {"notes": ["Every transition is moved up by 0.98 eV, which makes the least direct gap 6.09 eV, as in HSE06. That is also its band gap, to within 0.02 eV.", "The transition across r²SCAN+rVV10's least direct gap, at Γ, is weak: its Kane energy 2|p|²/m is 0.03 eV, as a mean over polarisations. The first transition at that point whose mean Kane energy is 1 eV or more lies 0.69 eV higher.", "Some polarisation reaches 1 per μm at 6.27 eV, and at 6.37 eV all of them do, a spread of 0.10 eV. The first polarisation lies along b and the last at 20° from c, 90° apart.", "Up to 13 eV, the mean ε₂, smoothed, has peaks of 4.6 at 7.1 eV and 1.8 at 12.2 eV.", "The remaining notes are on the crystal's structure and ground state.", "Its volume ends 7% smaller than in the measured structure from which it began."]}, "run_times": {"this_property": ["HSE06 single point with band energies (46 atoms, 12 k-points, bands at 4 k-points): 48 s on 16 vCPUs (AMD EPYC).", "r²SCAN+rVV10 single point with independent-particle optics, 2 runs (46 atoms, 30 k-points): 28 s (1 k-point for the optics, 84 empty bands) and 16 min (131 empty bands) on 16 vCPUs (AMD EPYC).", "Together these used 4.5 vCPU-hours."]}}